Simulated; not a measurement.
{"material": "amorphous Zn₀.₉Si₀.₁O₁.₁ on GaN", "family": "amorphous insulators on GaN and silicon carbide", "design": {"channel": "GaN", "host": "Zn", "guest": "Si", "share": 0.1, "nitrogen": 0}, "what": "one cell of amorphous Zn₀.₉Si₀.₁O₁.₁", "formula": "Zn58O72Si7", "method": "Quenched from the melt with the learned potential PET-MAD, which also gave the vibrations, and relaxed with its cell in r²SCAN (our DFT code). The gap with vibrations is from one snapshot, so its difference from the gap at rest is noisy. A gap is at Γ. It passes over one filled level for every 20 anions, and up to as many empty ones that are spread over fewer than ten atoms. The optical permittivity is from r²SCAN in VASP.", "check_against_measurements": {"summary": "Barriers for holes were compared with 18 photoemission values from three groups, mostly of simple oxides on GaN. A change of insulator within one group's values was 0.63 eV off, against 1.03 eV for predicting no change, but among the metal oxides alone it was hardly better than predicting no change. Barriers for electrons failed the same check (1.6 eV off, no better than no change), and oxynitrides, the interface's own dipole and the other properties are unchecked.", "properties": {"barrier for holes": {"bar": "missed, with an error in a change of 0.63 eV, where 0.5 was allowed and predicting no change gives 1.03", "least_change_taken_as_resolved": "0.65 eV"}}, "failed": {"barrier for electrons": "an error in a change of 1.63 eV, against a bar of 0.50 and 1.60 for predicting no change"}}, "known_limit": "Against 12 measured cases on GaN and SiC, ten of this method's conduction edges were within about 0.8 eV, as often high as low. MgO's was about 3 eV too low, and that of an oxide of Al and Ti 1.5 eV too high. So a change in the barrier for electrons between insulators was no better than predicting none.", "caveats": ["By our own rule, a cell is partly crystallised if its cations' strongest Bragg peak is over half a perfect crystal's. Glassy ones have 0.15 to 0.4 of it, and some lie between.", "The hybrid's gaps of these glasses can miss those of real films by about 2 eV either way. Silica's is 9.9 eV against a measured 8.9 (Afanas'ev and Stesmans, 2000), and MgO's barriers on GaN are 2.3 eV for holes and 0.1 for electrons, against a measured 1.2 and 2.8 (Supardan and colleagues, 2019)."], "quench_ps": 15.6, "partly_crystallised": false, "density_g_cm3": 4.955, "optical_permittivity_zz": 3.775, "gap_ev": {"r2scan": 1.616, "hse06": 2.85, "dielectric_dependent_pbe0": 3.722, "dielectric_dependent_pbe0_with_vibrations": 3.646}, "cations": {"Si": {"anions_around": 4.0, "median_bond_angstrom": 1.627}, "Zn": {"anions_around": 4.0, "median_bond_angstrom": 1.981}}, "largest_force_left_ev_angstrom": 0.037, "structure_from_learned_potential": {"lattice_angstrom": [[12.01, 0.0, 0.0], [0.0, 12.01, 0.0], [0.0, 0.0, 12.01]], "sites_fractional": [["O", 0.8552, 0.3131, 0.5987], ["Zn", 0.5702, 0.4469, 0.6492], ["O", 0.6379, 0.3963, 0.7891], ["O", 0.4126, 0.8208, 0.9585], ["Zn", 0.3829, 0.946, 0.2983], ["O", 0.0395, 0.8472, 0.062], ["Zn", 0.0004, 0.2484, 0.0476], ["Zn", 0.7402, 0.8413, 0.8227], ["Zn", 0.428, 0.6097, 0.4949], ["O", 0.7042, 0.7772, 0.3976], ["Zn", 0.3096, 0.4583, 0.6699], ["O", 0.5099, 0.1558, 0.7697], ["O", 0.4285, 0.5477, 0.9251], ["O", 0.211, 0.6927, 0.0177], ["Zn", 0.9226, 0.7326, 0.0806], ["O", 0.8302, 0.5211, 0.4608], ["Zn", 0.5557, 0.3878, 0.3672], ["Zn", 0.5085, 0.0743, 0.6226], ["Zn", 0.1668, 0.0562, 0.9257], ["O", 0.6798, 0.7993, 0.676], ["Si", 0.1843, 0.6821, 0.702], ["O", 0.9016, 0.4588, 0.2314], ["Si", 0.759, 0.1554, 0.046], ["O", 0.2087, 0.4077, 0.9731], ["Zn", 0.1197, 0.7893, 0.9231], ["O", 0.7419, 0.2175, 0.9251], ["Zn", 0.2361, 0.7968, 0.4464], ["O", 0.2808, 0.6296, 0.4353], ["Zn", 0.6758, 0.655, 0.0273], ["O", 0.4117, 0.2732, 0.3688], ["O", 0.6819, 0.5654, 0.6191], ["O", 0.3411, 0.3524, 0.7849], ["Zn", 0.0468, 0.7802, 0.3049], ["Zn", 0.2024, 0.8188, 0.125], ["O", 0.5224, 0.3455, 0.5274], ["Zn", 0.2519, 0.6134, 0.2735], ["Zn", 0.2446, 0.0581, 0.4786], ["Zn", 0.5257, 0.0108, 0.8471], ["Zn", 0.3721, 0.3997, 0.9385], ["O", 0.5116, 0.3243, 0.994], ["Zn", 0.1379, 0.5504, 0.0402], ["Zn", 0.5413, 0.853, 0.6238], ["O", 0.0998, 0.3179, 0.6938], ["Zn", 0.6998, 0.9902, 0.4286], ["Zn", 0.7625, 0.6703, 0.5165], ["Zn", 0.7793, 0.8255, 0.2529], ["O", 0.0402, 0.6414, 0.4126], ["O", 0.1122, 0.1265, 0.5365], ["O", 0.4969, 0.5361, 0.3538], ["O", 0.5065, 0.756, 0.4975], ["O", 0.7618, 0.7805, 0.0852], ["Zn", 0.2243, 0.3557, 0.1282], ["O", 0.9414, 0.3624, 0.9616], ["O", 0.6364, 0.3431, 0.2433], ["O", 0.5488, 0.9283, 0.3577], ["Zn", 0.4783, 0.1782, 0.0671], ["O", 0.3816, 0.6071, 0.1716], ["Zn", 0.3309, 0.8688, 0.8115], ["Zn", 0.1771, 0.3292, 0.8335], ["Zn", 0.1408, 0.2952, 0.5381], ["Zn", 0.9435, 0.5807, 0.856], ["Zn", 0.6001, 0.0215, 0.2196], ["O", 0.1823, 0.5554, 0.6529], ["Zn", 0.9141, 0.3785, 0.4552], ["O", 0.3, 0.7112, 0.7674], ["O", 0.4298, 0.0414, 0.9824], ["O", 0.4439, 0.5517, 0.6483], ["O", 0.162, 0.7699, 0.6032], ["Zn", 0.4455, 0.6385, 0.7892], ["O", 0.075, 0.6951, 0.7911], ["Zn", 0.9062, 0.5899, 0.3358], ["O", 0.2012, 0.7673, 0.273], ["Zn", 0.1209, 0.1333, 0.2208], ["Zn", 0.0575, 0.4135, 0.2757], ["O", 0.636, 0.9993, 0.5723], ["O", 0.3841, 0.163, 0.5653], ["O", 0.4539, 0.0958, 0.2413], ["Zn", 0.8445, 0.0598, 0.8463], ["O", 0.3484, 0.2583, 0.1551], ["Si", 0.402, 0.2848, 0.5059], ["O", 0.0831, 0.1062, 0.0479], ["Zn", 0.1469, 0.5471, 0.4877], ["O", 0.8548, 0.0254, 0.5023], ["O", 0.9806, 0.5965, 0.0127], ["O", 0.8783, 0.7646, 0.5872], ["O", 0.8814, 0.4651, 0.7672], ["O", 0.8742, 0.9271, 0.7601], ["O", 0.2948, 0.3601, 0.5355], ["O", 0.6024, 0.6649, 0.8724], ["O", 0.7285, 0.4821, 0.0023], ["Zn", 0.9456, 0.3151, 0.7428], ["O", 0.3234, 0.9309, 0.4424], ["Zn", 0.0069, 0.0201, 0.4376], ["O", 0.8351, 0.7039, 0.8396], ["Zn", 0.7923, 0.3396, 0.2567], ["Zn", 0.5903, 0.2587, 0.8594], ["Zn", 0.8061, 0.4667, 0.6225], ["O", 0.1696, 0.4991, 0.1948], ["O", 0.2498, 0.1346, 0.3187], ["O", 0.9075, 0.7296, 0.2471], ["Si", 0.3633, 0.1904, 0.2708], ["O", 0.7535, 0.9899, 0.2751], ["O", 0.9482, 0.1585, 0.7803], ["O", 0.8383, 0.2209, 0.1359], ["O", 0.0765, 0.8818, 0.4286], ["O", 0.8318, 0.0374, 0.024], ["Zn", 0.9781, 0.9904, 0.0981], ["Zn", 0.7942, 0.9133, 0.6156], ["O", 0.336, 0.9141, 0.1448], ["Si", 0.499, 0.6079, 0.2371], ["O", 0.5553, 0.908, 0.1068], ["Zn", 0.3554, 0.1935, 0.7554], ["O", 0.5208, 0.7355, 0.2763], ["Si", 0.4331, 0.9201, 0.0488], ["Zn", 0.7931, 0.3786, 0.8845], ["Zn", 0.6102, 0.4123, 0.1034], ["O", 0.4462, 0.9371, 0.7222], ["O", 0.0737, 0.4021, 0.4379], ["O", 0.9976, 0.0394, 0.2628], ["Zn", 0.0864, 0.1402, 0.7019], ["Zn", 0.7066, 0.651, 0.7493], ["Zn", 0.8897, 0.4713, 0.0707], ["O", 0.6375, 0.1288, 0.0968], ["Zn", 0.0189, 0.763, 0.5215], ["O", 0.1903, 0.917, 0.8639], ["Zn", 0.8585, 0.1182, 0.2744], ["Zn", 0.9432, 0.7832, 0.7397], ["Zn", 0.3709, 0.6675, 0.0172], ["O", 0.5941, 0.5731, 0.1481], ["Si", 0.5686, 0.7973, 0.3852], ["Zn", 0.5853, 0.5018, 0.8984], ["O", 0.0873, 0.2847, 0.1831], ["Zn", 0.6975, 0.9176, 0.0284], ["Zn", 0.8374, 0.1758, 0.5334], ["O", 0.2108, 0.1583, 0.8113], ["O", 0.8503, 0.2436, 0.3775], ["O", 0.6757, 0.9732, 0.8798]]}, "structure_after_r2scan": {"lattice_angstrom": [[12.052, 0.02, -0.294], [0.02, 12.119, -0.245], [-0.294, -0.245, 11.807]], "sites_fractional": [["O", 0.8498, 0.328, 0.5954], ["Zn", 0.5746, 0.4637, 0.6551], ["O", 0.6354, 0.4093, 0.7991], ["O", 0.3998, 0.8148, 0.9584], ["Zn", 0.3922, 0.9477, 0.2998], ["O", 0.0309, 0.8426, 0.0521], ["Zn", 0.9962, 0.2376, 0.0473], ["Zn", 0.7631, 0.8868, 0.8408], ["Zn", 0.4281, 0.6164, 0.5014], ["O", 0.707, 0.7743, 0.3957], ["Zn", 0.3126, 0.4623, 0.6695], ["O", 0.5068, 0.1516, 0.7789], ["O", 0.438, 0.5523, 0.9322], ["O", 0.2061, 0.6911, 0.0198], ["Zn", 0.9076, 0.7348, 0.0591], ["O", 0.8226, 0.5249, 0.4571], ["Zn", 0.5613, 0.3844, 0.3755], ["Zn", 0.5115, 0.0758, 0.625], ["Zn", 0.1893, 0.0589, 0.9263], ["O", 0.6953, 0.8238, 0.6899], ["Si", 0.1815, 0.6809, 0.7009], ["O", 0.8982, 0.4527, 0.2286], ["Si", 0.7579, 0.1527, 0.0279], ["O", 0.2161, 0.4123, 0.9758], ["Zn", 0.1268, 0.794, 0.9207], ["O", 0.736, 0.2242, 0.9142], ["Zn", 0.2335, 0.8009, 0.4465], ["O", 0.279, 0.6331, 0.4399], ["Zn", 0.7111, 0.6134, 0.1031], ["O", 0.4186, 0.2691, 0.3696], ["O", 0.6853, 0.5836, 0.6314], ["O", 0.3447, 0.356, 0.7832], ["Zn", 0.0409, 0.7701, 0.3004], ["Zn", 0.189, 0.8194, 0.1306], ["O", 0.5264, 0.3492, 0.5372], ["Zn", 0.2513, 0.6101, 0.2758], ["Zn", 0.2474, 0.0595, 0.4708], ["Zn", 0.52, 0.0109, 0.855], ["Zn", 0.3783, 0.4079, 0.9424], ["O", 0.5062, 0.3171, 0.9967], ["Zn", 0.1372, 0.551, 0.0445], ["Zn", 0.5523, 0.8593, 0.6312], ["O", 0.1049, 0.3234, 0.6902], ["Zn", 0.6953, 0.999, 0.4261], ["Zn", 0.7626, 0.6737, 0.5181], ["Zn", 0.7768, 0.8269, 0.2507], ["O", 0.0331, 0.6424, 0.4119], ["O", 0.1177, 0.132, 0.5234], ["O", 0.4901, 0.5278, 0.3662], ["O", 0.517, 0.7559, 0.5028], ["O", 0.7401, 0.7619, 0.0905], ["Zn", 0.2245, 0.3528, 0.1291], ["O", 0.9432, 0.347, 0.9502], ["O", 0.6401, 0.3296, 0.2545], ["O", 0.5506, 0.9214, 0.3576], ["Zn", 0.4748, 0.1729, 0.0608], ["O", 0.3767, 0.5915, 0.1731], ["Zn", 0.3274, 0.871, 0.7974], ["Zn", 0.1855, 0.3332, 0.8332], ["Zn", 0.1449, 0.2987, 0.5301], ["Zn", 0.9475, 0.5942, 0.8544], ["Zn", 0.6084, 0.0156, 0.1933], ["O", 0.1808, 0.5541, 0.6505], ["Zn", 0.9109, 0.3825, 0.4556], ["O", 0.2973, 0.71, 0.7717], ["O", 0.4084, 0.0361, 0.983], ["O", 0.4429, 0.5569, 0.6529], ["O", 0.1616, 0.77, 0.6047], ["Zn", 0.4446, 0.6461, 0.7963], ["O", 0.0736, 0.6939, 0.7874], ["Zn", 0.8984, 0.5889, 0.332], ["O", 0.195, 0.7603, 0.2741], ["Zn", 0.1243, 0.1286, 0.2158], ["Zn", 0.0555, 0.409, 0.2746], ["O", 0.64, 0.0082, 0.5735], ["O", 0.3885, 0.1689, 0.5675], ["O", 0.463, 0.0931, 0.2368], ["Zn", 0.8946, 0.0847, 0.8408], ["O", 0.3471, 0.2517, 0.1518], ["Si", 0.4072, 0.2875, 0.5077], ["O", 0.0879, 0.1006, 0.0391], ["Zn", 0.145, 0.5514, 0.483], ["O", 0.8579, 0.0282, 0.5026], ["O", 0.9787, 0.5895, 0.0163], ["O", 0.8807, 0.7699, 0.5898], ["O", 0.8781, 0.4746, 0.7732], ["O", 0.8905, 0.9408, 0.766], ["O", 0.2982, 0.3608, 0.5313], ["O", 0.5945, 0.6816, 0.871], ["O", 0.7284, 0.4735, 0.0185], ["Zn", 0.9541, 0.3345, 0.7382], ["O", 0.3244, 0.9308, 0.4406], ["Zn", 0.004, 0.0198, 0.4289], ["O", 0.8482, 0.7276, 0.8613], ["Zn", 0.7964, 0.3303, 0.2568], ["Zn", 0.5843, 0.2707, 0.8554], ["Zn", 0.8025, 0.4786, 0.6221], ["O", 0.165, 0.4937, 0.1979], ["O", 0.259, 0.1287, 0.3122], ["O", 0.9, 0.7238, 0.2367], ["Si", 0.3699, 0.1848, 0.2665], ["O", 0.7515, 0.9897, 0.2735], ["O", 0.9427, 0.1693, 0.7272], ["O", 0.8369, 0.2159, 0.1297], ["O", 0.0715, 0.8807, 0.4256], ["O", 0.8466, 0.0525, 0.9901], ["Zn", 0.9786, 0.9895, 0.083], ["Zn", 0.802, 0.9229, 0.6146], ["O", 0.3162, 0.9194, 0.1451], ["Si", 0.4921, 0.5935, 0.2484], ["O", 0.5317, 0.8956, 0.1133], ["Zn", 0.3556, 0.1981, 0.7479], ["O", 0.5164, 0.7225, 0.2807], ["Si", 0.4114, 0.9186, 0.051], ["Zn", 0.7901, 0.3803, 0.8793], ["Zn", 0.6048, 0.3905, 0.111], ["O", 0.4427, 0.9372, 0.717], ["O", 0.0697, 0.406, 0.4386], ["O", 0.9983, 0.0391, 0.2519], ["Zn", 0.0966, 0.1498, 0.6895], ["Zn", 0.7114, 0.6828, 0.7633], ["Zn", 0.9046, 0.4589, 0.066], ["O", 0.6393, 0.1245, 0.0786], ["Zn", 0.0166, 0.7692, 0.5211], ["O", 0.1912, 0.9175, 0.8577], ["Zn", 0.8582, 0.115, 0.2699], ["Zn", 0.9442, 0.7903, 0.7452], ["Zn", 0.3636, 0.6647, 0.022], ["O", 0.5903, 0.5465, 0.1711], ["Si", 0.5715, 0.7938, 0.3874], ["Zn", 0.5978, 0.525, 0.9123], ["O", 0.0906, 0.2801, 0.1816], ["Zn", 0.6086, 0.8066, 0.9909], ["Zn", 0.8547, 0.178, 0.5518], ["O", 0.2155, 0.1608, 0.8092], ["O", 0.8625, 0.2386, 0.3792], ["O", 0.6432, 0.9378, 0.9153]]}, "run_times": ["r²SCAN and HSE06 on the channel's crystal in our DFT code (4 atoms): 11 s on 16 vCPUs (Intel Xeon).", "melt, quench and vibrations of the glass with PET-MAD, 6 runs (137 atoms): 2,350 to 3,089 s each on 4 vCPUs (AMD EPYC).", "r²SCAN relaxation of the glass in our DFT code, 6 runs (137 atoms): 147 to 1,502 s each on 16 vCPUs (AMD EPYC, Intel Xeon).", "levels of the glass in our DFT code, once with HSE06 and twice with dielectric-dependent PBE0, 6 runs (137 atoms): 474 to 1,198 s each on 16 vCPUs (AMD EPYC, Intel Xeon).", "melt and quench of the insulator on the channel with PET-MAD, 10 runs (322 atoms): 1,281 to 2,316 s each on 16 vCPUs (AMD EPYC).", "r²SCAN relaxation of the stack in our DFT code, 10 runs (412 atoms): 392 to 889 s each on 16 vCPUs (AMD EPYC, Intel Xeon)."]}